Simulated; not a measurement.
{"material": "amorphous SiO₂/largely crystalline HfO₂ with an oxide layer of 75% Te and 25% Sr", "family": "dipole layers between amorphous silica and largely crystalline hafnia", "design": {"dopant": "Sr", "codopant": "Te", "share": 75}, "added_cations_1e14_per_cm2": {"Sr": 1.81, "Te": 5.44}, "method": "Learned potentials made this structure. NEP89 quenched the two films, and PET-MAD relaxed them, and then, with every mass set to 25 u, melted the middle of the stack at 5000 K, held it at 3200 K for 4.5 ps, cooled it to 1400 K in 9 ps and then to 100 K, and relaxed it. r²SCAN at 500 eV (PAW, Γ point, dipole correction) then relaxed it for up to 12 steps, towards 0.12 eV/Å. Atoms tagged 0 stayed where the potentials put them, and those tagged 2 moved as one body. The undoped stacks' and crystalline oxides' values were calculated beforehand in the DFT code, with the same PAW files. A threshold shift is the vacuum step of a blank, which is the same stack with a layer of HfO₂, less this stack's.", "check_against_measurements": "This method missed its check: for six elements, differences between mean shifts were 0.32 V off, where 0.25 was allowed and predicting no change gives 0.44. That supports a large change's direction, and not its size. The other quantities are unchecked. Measured with Sr alone, in other stacks: the most negative of five caps of unknown dose (Kirsch et al., Applied Physics Letters, 2008), whose shifts were 0.25 to 0.6 V in size (Sivasubramani et al., VLSI Symposium 2007). No measured shift was compared for Te.", "limits": "There is no silicon channel, gate metal or fixed charge, and the layer was put at the interface by hand. The potentials have no explicit long-range electrostatics. PET-MAD's energies favour large dipoles more than r²SCAN's do, so it probably exaggerates differences between layers. The slab's free faces can set its gap. The melt's height is fixed by an assumed volume for each oxide, which the added thickness mostly repeats.", "note": "This is one small glass. Its step scatters from glass to glass by 0.6 to 1.2 V, depending on the layer, so only the mean of many is a prediction. A state's shares are as the DFT code divides it among the atoms, and another division would give other shares.", "zero_of_the_shifts": "The blank only adds HfO₂ to HfO₂, which should shift nothing, yet its vacuum step lies 0.26 ± 0.05 V from that of the stack with no layer, for an unknown cause. So the zero of these shifts is unsure by about that much, and those from the blank were mostly more negative than the measured ones.", "threshold_shift_of_all_cells_V": {"mean": -0.873, "standard_error": 0.079, "cells": 127, "mean_from_the_stack_with_no_layer": -0.61}, "r2SCAN": {"vacuum_step_hafnia_less_silica_eV": -0.796, "slab_gap_eV": 2.516, "highest_filled_state_shares": {"O": 0.94, "Si": 0.0, "Hf": 0.06, "Te": 0.0, "Sr": 0.0}, "lowest_empty_state_shares": {"O": 0.42, "Si": 0.02, "Hf": 0.01, "Te": 0.55, "Sr": 0.0}, "threshold_shift_V": -1.065, "largest_force_left_eV_per_angstrom": 0.317, "dopants": {"Sr": {"effective_coordination_number": 4.62, "oxygen_bond_angstrom": 2.48, "share_of_its_oxygens_on_Si": 0.36, "share_of_its_oxygens_on_Hf": 0.36}, "Te": {"effective_coordination_number": 3.19, "oxygen_bond_angstrom": 1.919, "share_of_its_oxygens_on_Si": 0.31, "share_of_its_oxygens_on_Hf": 0.31}}, "Si_O_Si_bridges": 44, "oxygens_on_one_Si": 8, "O_O_bonds": 0}, "structure_from_the_learned_potentials": {"cell_angstrom": [10.5, 10.5, 30.0], "elements": "O O O O Si O Si O O O O O Si O O Si Si Si O Si Si O O O Si O Si O O Si O O O Si O O O O O Si Si O O Si O O O O O Si Si O O O O O O Si Si O Si O O O Si Si O O Si O O Si O Hf Hf O O O O O O O O O O O O Hf O O Hf Hf O O O Hf Hf O O Hf O Hf Hf O Hf Hf Hf Hf O O Hf O Hf O O O O O O O O O O Hf O O O O Hf Hf Hf Hf O O O O Hf O Hf O O Hf O O Te O Te O O Sr O O O Te O O O O Te O Te O O Te O Sr", "tags": "0100111100100001010001101111000100100000111011001000101111110001101011012121122222111221122212221112111211211122221211112111212221121222222121111111111111111111111111", "positions_angstrom": [[7.958, 3.794, 7.81], [6.377, 8.749, 10.128], [5.118, 6.359, 5.51], [9.864, 5.05, 6.259], [2.97, 9.57, 9.768], [0.836, 2.754, 9.916], [3.338, 4.481, 11.058], [7.383, 8.25, 12.577], [9.252, 0.925, 7.961], [0.346, 1.408, 5.828], [4.677, 3.9, 11.775], [6.62, 9.999, 7.823], [1.799, 3.466, 8.772], [5.679, 4.941, 7.598], [5.818, 0.955, 5.65], [10.413, 7.417, 12.367], [1.825, 1.175, 6.505], [6.865, 7.639, 11.179], [1.164, 7.209, 6.716], [4.845, 2.131, 6.201], [5.746, 4.946, 5.966], [6.402, 3.78, 9.871], [6.87, 2.377, 12.041], [1.703, 10.051, 6.511], [0.917, 1.298, 10.625], [7.216, 4.865, 12.233], [8.639, 4.823, 13.04], [9.396, 6.262, 12.889], [5.318, 7.782, 7.839], [0.31, 5.913, 7.29], [3.46, 8.271, 6.164], [1.984, 4.121, 11.891], [8.858, 8.914, 8.99], [5.643, 9.071, 8.772], [3.336, 8.612, 11.021], [2.117, 8.838, 8.59], [7.311, 4.863, 5.501], [4.976, 3.59, 5.449], [1.847, 2.175, 7.793], [2.095, 8.552, 6.991], [9.31, 7.456, 9.583], [9.884, 8.854, 12.874], [9.66, 3.784, 12.171], [9.296, 1.217, 6.331], [8.576, 4.405, 14.574], [3.165, 3.847, 9.569], [4.357, 10.012, 9.09], [9.771, 6.56, 8.316], [8.008, 6.827, 10.347], [6.4, 3.652, 8.282], [5.002, 7.804, 6.239], [8.697, 2.614, 5.755], [10.481, 7.458, 10.729], [8.28, 0.032, 5.782], [10.231, 0.307, 10.26], [8.065, 0.257, 12.85], [3.2, 6.071, 11.019], [8.92, 0.046, 9.308], [6.983, 0.774, 11.711], [1.35, 7.142, 13.06], [6.719, 10.214, 6.186], [3.318, 1.574, 5.928], [5.481, 2.404, 7.711], [1.02, 1.639, 12.272], [8.393, 9.263, 13.38], [8.514, 4.124, 6.313], [2.297, 0.434, 10.396], [6.064, 8.851, 5.562], [6.302, 3.756, 11.473], [5.5, 6.841, 11.461], [1.253, 4.799, 8.023], [3.971, 7.297, 11.723], [6.184, 2.384, 22.727], [8.575, 9.506, 20.49], [7.648, 2.381, 24.12], [1.871, 5.844, 18.808], [10.06, 0.58, 20.947], [0.93, 5.884, 22.73], [0.931, 9.388, 22.727], [0.933, 2.387, 22.737], [8.906, 9.397, 22.529], [3.695, 7.638, 24.486], [7.494, 3.967, 20.398], [4.831, 4.152, 20.886], [10.158, 7.763, 17.174], [6.501, 4.129, 24.549], [3.658, 9.398, 22.531], [0.793, 0.651, 19.202], [2.238, 0.597, 20.62], [3.693, 4.136, 24.497], [5.071, 7.632, 23.02], [7.653, 5.881, 24.119], [10.039, 7.627, 20.721], [1.256, 7.636, 24.539], [8.909, 2.385, 22.538], [5.065, 0.634, 23.019], [5.889, 4.192, 19.119], [4.676, 0.615, 20.904], [7.516, 0.642, 20.292], [10.315, 0.637, 23.022], [4.679, 9.122, 18.721], [6.021, 7.54, 19.109], [3.408, 9.398, 20.428], [6.506, 7.632, 24.545], [3.319, 5.882, 20.4], [8.846, 9.23, 16.962], [7.653, 9.385, 24.116], [3.498, 2.307, 20.362], [9.928, 2.32, 19.053], [2.281, 7.618, 20.593], [2.403, 5.884, 24.116], [6.18, 9.383, 22.73], [2.402, 2.385, 24.124], [8.941, 4.136, 24.493], [10.033, 4.159, 20.913], [1.249, 0.634, 24.548], [8.376, 9.156, 14.986], [4.828, 7.654, 20.856], [2.284, 4.11, 20.632], [7.501, 7.742, 20.482], [8.94, 0.633, 24.494], [9.894, 5.684, 18.891], [0.756, 0.699, 16.998], [8.604, 5.836, 20.375], [6.498, 0.634, 24.545], [7.283, 8.458, 17.759], [3.691, 0.637, 24.493], [1.252, 4.138, 24.551], [10.318, 7.637, 23.017], [8.611, 2.272, 20.506], [0.743, 7.542, 19.044], [10.317, 4.133, 23.025], [9.642, 9.757, 18.813], [8.908, 5.887, 22.533], [8.945, 7.638, 24.486], [3.66, 5.882, 22.533], [2.402, 9.388, 24.114], [3.658, 2.389, 22.538], [5.065, 4.13, 23.024], [7.222, 5.86, 18.758], [6.182, 5.88, 22.734], [0.769, 4.036, 19.238], [5.996, 0.615, 17.112], [4.632, 2.7, 18.722], [10.253, 2.0, 16.125], [5.544, 0.172, 11.918], [4.132, 10.332, 17.185], [0.109, 3.658, 16.958], [4.712, 5.895, 18.871], [8.785, 5.557, 16.737], [2.833, 3.217, 14.233], [7.696, 0.61, 10.217], [1.812, 9.332, 18.837], [6.74, 2.159, 16.206], [4.197, 9.008, 15.907], [7.23, 3.29, 17.61], [5.184, 3.595, 15.966], [2.201, 9.754, 13.833], [3.381, 3.03, 16.028], [1.96, 2.353, 18.862], [2.463, 8.075, 14.452], [3.932, 7.487, 13.351], [3.869, 1.254, 15.559], [0.792, 3.369, 13.102], [8.614, 1.102, 16.682], [3.656, 0.923, 12.969]]}, "structure_after_r2SCAN": {"cell_angstrom": [10.5, 10.5, 30.0], "elements": "O O O O Si O Si O O O O O Si O O Si Si Si O Si Si O O O Si O Si O O Si O O O Si O O O O O Si Si O O Si O O O O O Si Si O O O O O O Si Si O Si O O O Si Si O O Si O O Si O Hf Hf O O O O O O O O O O O O Hf O O Hf Hf O O O Hf Hf O O Hf O Hf Hf O Hf Hf Hf Hf O O Hf O Hf O O O O O O O O O O Hf O O O O Hf Hf Hf Hf O O O O Hf O Hf O O Hf O O Te O Te O O Sr O O O Te O O O O Te O Te O O Te O Sr", "tags": "0100111100100001010001101111000100100000111011001000101111110001101011012121122222111221122212221112111211211122221211112111212221121222222121111111111111111111111111", "positions_angstrom": [[7.958, 3.794, 7.81], [6.353, 8.741, 10.128], [5.118, 6.359, 5.51], [9.864, 5.05, 6.259], [2.969, 9.565, 9.765], [0.851, 2.743, 9.923], [3.352, 4.399, 11.072], [7.298, 8.052, 12.439], [9.252, 0.925, 7.961], [0.346, 1.408, 5.828], [4.736, 3.924, 11.762], [6.62, 9.999, 7.823], [1.799, 3.466, 8.772], [5.679, 4.941, 7.598], [5.818, 0.955, 5.65], [10.34, 7.337, 12.355], [1.825, 1.175, 6.505], [6.774, 7.495, 11.044], [1.164, 7.209, 6.716], [4.845, 2.131, 6.201], [5.746, 4.946, 5.966], [6.408, 3.687, 9.858], [6.91, 2.323, 12.046], [1.703, 10.051, 6.511], [0.904, 1.284, 10.631], [7.283, 4.82, 12.108], [8.709, 4.7, 12.899], [9.328, 6.202, 12.912], [5.318, 7.782, 7.839], [0.31, 5.913, 7.29], [3.46, 8.271, 6.164], [2.163, 3.886, 12.038], [8.858, 8.914, 8.99], [5.643, 9.071, 8.772], [3.289, 8.565, 10.998], [2.117, 8.838, 8.59], [7.311, 4.863, 5.501], [4.976, 3.59, 5.449], [1.847, 2.175, 7.793], [2.095, 8.552, 6.991], [9.249, 7.432, 9.553], [9.794, 8.772, 12.869], [9.863, 3.839, 12.037], [9.296, 1.217, 6.331], [8.606, 4.069, 14.338], [3.174, 3.796, 9.568], [4.357, 10.012, 9.09], [9.771, 6.56, 8.316], [7.908, 6.736, 10.17], [6.4, 3.652, 8.282], [5.002, 7.804, 6.239], [8.697, 2.614, 5.755], [10.371, 7.404, 10.724], [8.28, 0.032, 5.782], [10.22, 0.298, 10.248], [7.912, 0.086, 12.859], [3.062, 5.972, 10.989], [8.908, 0.042, 9.308], [6.915, 0.723, 11.698], [1.3, 7.016, 12.945], [6.719, 10.214, 6.186], [3.318, 1.574, 5.928], [5.481, 2.404, 7.711], [0.966, 1.553, 12.282], [8.247, 9.058, 13.281], [8.514, 4.124, 6.313], [2.284, 0.412, 10.398], [6.064, 8.851, 5.562], [6.33, 3.69, 11.454], [5.382, 6.733, 11.267], [1.253, 4.799, 8.023], [3.874, 7.196, 11.644], [5.628, 1.52, 22.42], [8.044, 8.658, 20.211], [7.092, 1.517, 23.813], [1.381, 4.99, 18.502], [9.511, -0.273, 20.649], [0.375, 5.02, 22.423], [0.375, 8.524, 22.42], [0.378, 1.523, 22.43], [8.35, 8.533, 22.222], [3.139, 6.774, 24.179], [6.939, 3.152, 20.162], [4.28, 3.275, 20.541], [9.704, 6.944, 16.885], [5.945, 3.265, 24.242], [3.102, 8.534, 22.224], [0.288, -0.189, 18.931], [1.694, -0.255, 20.368], [3.137, 3.272, 24.19], [4.515, 6.768, 22.714], [7.097, 5.017, 23.812], [9.503, 6.788, 20.431], [0.7, 6.772, 24.232], [8.353, 1.521, 22.231], [4.509, -0.23, 22.712], [5.384, 3.368, 18.78], [4.137, -0.235, 20.563], [6.986, -0.218, 19.979], [9.759, -0.227, 22.715], [4.243, 8.312, 18.449], [5.522, 6.673, 18.824], [2.871, 8.543, 20.13], [5.95, 6.768, 24.238], [2.799, 5.021, 20.102], [8.406, 8.4, 16.75], [7.097, 8.522, 23.809], [2.957, 1.45, 20.081], [9.447, 1.472, 18.784], [1.737, 6.75, 20.313], [1.847, 5.02, 23.809], [5.624, 8.519, 22.424], [1.846, 1.521, 23.817], [8.385, 3.272, 24.186], [9.484, 3.305, 20.607], [0.693, -0.23, 24.241], [8.074, 8.739, 14.833], [4.278, 6.801, 20.546], [1.739, 3.255, 20.342], [6.962, 6.886, 20.209], [8.384, -0.231, 24.187], [9.399, 4.859, 18.628], [0.255, -0.142, 16.721], [8.079, 4.971, 20.104], [5.942, -0.23, 24.238], [6.845, 7.507, 17.448], [3.135, -0.227, 24.186], [0.696, 3.274, 24.244], [9.762, 6.773, 22.71], [8.054, 1.439, 20.174], [0.255, 6.68, 18.789], [9.761, 3.269, 22.718], [9.154, 8.928, 18.548], [8.352, 5.023, 22.226], [8.389, 6.774, 24.179], [3.104, 5.018, 22.226], [1.846, 8.525, 23.807], [3.102, 1.525, 22.232], [4.509, 3.266, 22.717], [6.707, 4.995, 18.48], [5.626, 5.016, 22.427], [0.249, 3.183, 18.949], [5.867, -0.322, 17.013], [4.094, 1.821, 18.368], [9.98, 1.235, 15.783], [5.441, 0.207, 11.865], [3.947, 9.685, 17.071], [-0.272, 2.845, 16.704], [4.187, 5.07, 18.584], [8.292, 4.872, 16.516], [2.712, 2.72, 14.357], [7.677, 0.576, 10.222], [1.329, 8.484, 18.564], [6.448, 1.311, 16.162], [4.084, 8.492, 15.668], [6.887, 2.254, 17.699], [4.939, 3.306, 16.341], [2.057, 9.483, 14.011], [3.214, 2.56, 16.228], [1.473, 1.491, 18.576], [2.407, 7.764, 14.446], [3.871, 7.35, 13.265], [3.967, 0.881, 15.638], [0.831, 3.263, 13.164], [8.264, 0.494, 16.323], [3.484, 0.611, 13.017]]}, "run_times": ["melt and quench of 2 cells with the learned potential PET-MAD, 64 runs (166 atoms): 2,461 to 4,590 s each on 4 vCPUs (AMD EPYC, Intel Xeon).", "r²SCAN relaxation, 128 runs (166 atoms): 135 to 1,340 s each on 16 vCPUs (AMD EPYC, Intel Xeon).", "HSE06 single point, 3 runs (166 atoms): 553 to 999 s each on 16 vCPUs (AMD EPYC, Intel Xeon)."]}